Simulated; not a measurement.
{"formula": "Ge3Sb2O9", "space_group": "P6_3/m", "property": "point defect", "of": {"defect": "O vacancy", "site_is_one_of": [["O", "6h", 0.2649, 0.1917, 0.25], ["O", "12i", 0.0976, 0.433, 0.0985]]}, "method": {"name": "HSE06 supercell at one k-point, with the atoms held where r²SCAN+rVV10 left them after a search in PBEsol, and corrected for its size", "program": "VASP 6.6.1, with our DFT code for the band gap and the permittivities, and pydefect 0.10.1 for the correction", "known_error": "Seven anion vacancies' levels were 0.5 eV from measured ones on average."}, "notes": ["Charges from +2 to −2 were calculated, in a supercell of 84 atoms whose images lie 9.5 Å apart. There, at one mean-value k-point, away from Γ, VASP relaxed 13 defect structures with PBEsol, and then, with r²SCAN+rVV10, the best at each charge that the defect held. A relaxation stops, often at its first step in the second functional, once it is predicted to gain under 4 meV more in the first or 8 meV in the second, and that gain is counted. One that runs out of steps may have up to 50 meV left. The size correction (after Kumagai and Oba) uses a static permittivity of 6.8 to 9.0 by axis.", "The remaining notes are on the crystal's structure and ground state.", "The gap in r²SCAN+rVV10 is typically 20 to 30% too narrow, by our tests."], "caution": "Some of these results are doubtful; see the notes after them.", "structure": {"cell": {"a": 7.061, "c": 9.54}, "sites": [["Ge", "6h", 0.0815, 0.29, 0.25], ["Sb", "4f", "1/3", "2/3", 0.5184], ["O", "6h", 0.2649, 0.1917, 0.25], ["O", "12i", 0.0976, 0.433, 0.0985]], "relaxed_in": "r²SCAN+rVV10", "starting_structure": "a measured one from the Crystallography Open Database"}, "values": {"host_band_gap_eV": 4.47, "stable_charges": [0, -1, -2], "transition_levels": [{"charges": "0/-1", "above_valence_band_eV": 3.69, "below_conduction_band_eV": 0.78}, {"charges": "-1/-2", "above_valence_band_eV": 3.84, "below_conduction_band_eV": 0.64}]}, "ground_state": {"method": "r²SCAN+rVV10", "program": "our DFT code", "energy_above_hull_meV_per_atom": 54, "magnetic_order": "none"}, "notes_on_the_results": {"notes": ["From another starting structure this defect rearranged the whole cell, so a lower form exists, its energies are upper limits, and its levels may be wrong.", "VASP then ran HSE06 on three of the defect's structures and on the perfect cell, with the atoms held. Those are the states that were stable in r²SCAN or might become so, and the hybrid hasn't tested any other charge. The valence-band top is the perfect cell's highest level, moved by r²SCAN's step from its k-point to the true top, and the gap of 4.5 eV is HSE06's by our DFT code. These values leave out spin–orbit coupling, which narrows the ground state's gap by 0.02 eV.", "As the Fermi level rises through the gap, the defect's charge goes from 0 to −1, then −2. (0/−1) lies 3.69 eV above the valence-band top and 0.78 eV below the conduction-band bottom. (−1/−2) lies 3.84 eV above the valence-band top and 0.64 eV below the conduction-band bottom. No positive state was found to be stable in the gap.", "Counting from the valence-band top, the study from r²SCAN+rVV10's energies, in the same gap, has (0/−1) at 3.45 eV; (−1/−2) at 3.74 eV.", "At a charge of 0, its 2 nearest Ge (at first 1.76 Å away) move about 0.25 Å inwards. At a charge of −1, with one unpaired electron and 54% of the atoms' spin on two Ge, its 2 nearest Ge (at first 1.76 Å away) move about 0.2 Å inwards. At a charge of −2, its 2 nearest Ge (at first 1.76 Å away) move about 0.2 Å inwards.", "It didn't settle on every site, so a lower one may have been missed.", "The charge −1 is stable by only 0.07 eV, which is within this method's error, so it may not be stable at all. HSE06 often makes so wide a gap too narrow, by a few tenths of an eV or, in the widest, by over 2 eV, so levels may lie further from one edge or both than is given, and one just inside the true gap may be missed."]}, "run_times": {"this_property": ["Our DFT code, r²SCAN single point (28 atoms, 48 k-points): 13 s on 4 vCPUs (AMD EPYC).", "Our DFT code, r²SCAN single point (28 atoms, 108 k-points): 10 s on 16 vCPUs (AMD EPYC).", "Our DFT code, r²SCAN single point with band energies, 3 runs (28 atoms, 48 k-points): from 8 s (bands at 14 k-points) to 14 s (bands at 39 k-points) on 16 vCPUs (AMD EPYC), summing to 31 s.", "Our DFT code, HSE06 single point with band energies (28 atoms, 18 k-points, bands at 1 k-point): 85 s on 16 vCPUs (Intel Xeon).", "Our DFT code, r²SCAN single point with band energies (28 atoms, 48 k-points, bands at 4 k-points): 11 s on 4 vCPUs (AMD EPYC).", "Our DFT code, r²SCAN DFPT Γ-point phonons, permittivity and Born charges with their ground state (28 atoms, 48 k-points, further k-points of its own for the field's response): 7 s on one H100 GPU.", "pydefect, finite-size charge corrections, 14 runs: 2 to 3 s each on 4 vCPUs (AMD EPYC), summing to 32 s.", "Its runs, timed or not, include those on the perfect crystal, and the semilocal search for the defect's structures."]}}